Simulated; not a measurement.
{"formula": "Sr2MgSn", "space_group": "Fm-3m", "property": "orbital make-up of the electronic states", "method": {"name": "r²SCAN, with Löwdin's projections of the states", "program": "our DFT code", "known_error": "In our tests on 61 crystals, our DFT code and VASP agreed within 0.05 eV on a centre and 1 point on a share nine times in ten, but another choice of orbitals often changes a share by 10 to 60% of itself, and typically moves a centre by 0.1 eV, or by 0.3 for an early metal's d and 0.7 for a metal's p."}, "notes": ["Our DFT code projects the states on free atoms' orbitals, made orthogonal by Löwdin's method, and our own script averages over energy, so counts and shares are approximate.", "A shell's centre is the mean energy of the middle 80% of its filled states, over all its element's atoms, and its marks are the means around their 10% and 90% points. Its count includes its share of the bonds, so a formally empty shell has one too.", "Energies are from the Fermi level, and states are counted down to −17 eV. A shell may have gaps between its marks, so its centre is a mean and needn't be a level. Weight in a distant band can pull a mark far out, and the centre too.", "Densities of states are of both spins, and are converged to about 5%, except beside narrow peaks and in dips. Those at the Fermi level are averaged over about 0.1 eV, so beside a steep edge they take in its tail.", "The rest of the states lies in shells that aren't named, such as most elements' outer s, or in no orbital, as between the atoms. Most metals' empty p shells aren't projected on, so their neighbours' counts and shares take in part of that weight.", "The empty d shell of Sr is projected on for the shares, and not for the counts.", "The d shell of Sr is wide enough to take in part of the neighbours' states, so its weight at the Fermi level can be too high.", "These states are calculated without spin–orbit coupling, which would split Sn 5p."], "values": {"filled_shells": {"Sn 5s": {"electrons_per_atom": 1.7, "centre_eV": -7.3, "lower_mark_eV": -7.6, "upper_mark_eV": -5.6}, "Sn 5p": {"electrons_per_atom": 4.2, "centre_eV": -1.86, "lower_mark_eV": -3.4, "upper_mark_eV": -1.0}}, "states_at_the_fermi_level_per_eV_per_atom": 0.28, "mean_states_per_eV_per_atom_in_ranges_from_the_fermi_level": {"−1.5 to 0 eV": 0.38, "−0.3 to 0 eV": 0.14, "0 to 0.3 eV": 0.65, "0 to 1.5 eV": 0.72}, "shares_at_the_fermi_level_percent": {"Sr 4d": 69, "Sn 5p": 6, "Sn 5s": 2, "the rest": 22}, "states_at_the_fermi_level_per_eV_per_atom_of_its_element": {"Sr 4d": 0.39, "Sn 5s": 0.024, "Sn 5p": 0.071}}, "structure": {"cell": {"a": 8.135}, "sites": [["Sr", "8c", 0.25, 0.25, 0.25], ["Mg", "4a", 0, 0, 0], ["Sn", "4b", 0.5, 0.5, 0.5]], "relaxed_in": "r²SCAN", "starting_structure": "a calculated one from the Alexandria database"}, "ground_state": {"method": "r²SCAN", "program": "our DFT code", "energy_above_hull_meV_per_atom": 119, "magnetic_order": "none"}, "notes_on_the_results": {"notes": ["Within 1.5 eV of the Fermi level the density of states, per eV and atom and averaged over about 0.1 eV, is highest (1.04) at the lower end of that range. Within 1.5 eV of the Fermi level it is lowest (0.14) at −0.10 eV."]}, "run_times": {"this_property": ["Our DFT code, r²SCAN single point with density of states, 2 runs (4 atoms, 8×8×8 k-mesh, 14×14×14 k-mesh for the density of states): 12 to 28 s each on 4 vCPUs.", "Of these, the runs added for the analysis of the shells (methods run: r²SCAN) used 1.9 vCPU-minutes.", "Of these, the runs added for the analysis of the Fermi level (methods run: r²SCAN) used 48 vCPU-seconds.", "A calculation may also rest on runs that weren't added for it."]}}